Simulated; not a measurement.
{"formula": "Cu12Al3Si", "space_group": "P4/mmm", "property": "orbital make-up of the electronic states", "method": {"name": "r²SCAN, with Löwdin's projections of the states", "program": "our DFT code", "known_error": "In our tests on 61 crystals, our DFT code and VASP agreed within 0.05 eV on a centre and 1 point on a share nine times in ten, but another choice of orbitals often changes a share by 10 to 60% of itself, and typically moves a centre by 0.1 eV, or by 0.3 for an early metal's d and 0.7 for a metal's p."}, "notes": ["Our DFT code projects the states on free atoms' orbitals, made orthogonal by Löwdin's method, and our own script averages over energy, so counts and shares are approximate.", "A shell's centre is the mean energy of the middle 80% of its filled states, over all its element's atoms, and its marks are the means around their 10% and 90% points. Its count includes its share of the bonds, so a formally empty shell has one too.", "Energies are from the Fermi level, and states are counted down to −12 eV, or −17 for Al 3p and Si 3p. A shell may have gaps between its marks, so its centre is a mean and needn't be a level. Weight in a distant band can pull a mark far out, and the centre too.", "Densities of states are of both spins, and are converged to about 5%, except beside narrow peaks and in dips. Those at the Fermi level are averaged over about 0.1 eV, so beside a steep edge they take in its tail.", "The rest of the states lies in shells that aren't named, such as most elements' outer s, or in no orbital, as between the atoms. Most metals' empty p shells aren't projected on, so their neighbours' counts and shares take in part of that weight."], "structure": {"cell": {"a": 3.631, "c": 14.506}, "sites": [["Cu", "1a", 0, 0, 0], ["Cu", "1b", 0, 0, 0.5], ["Cu", "2g", 0, 0, 0.2528], ["Cu", "4i", 0, 0.5, 0.1261], ["Cu", "4i", 0, 0.5, 0.3789], ["Al", "1c", 0.5, 0.5, 0], ["Al", "2h", 0.5, 0.5, 0.2516], ["Si", "1d", 0.5, 0.5, 0.5]], "relaxed_in": "r²SCAN", "starting_structure": "a calculated one from the Alexandria database"}, "values": {"filled_shells": {"Cu 3d": {"electrons_per_atom": 9.7, "centre_eV": -3.57, "lower_mark_eV": -5.0, "upper_mark_eV": -2.4}, "Al 3p": {"electrons_per_atom": 2.7, "centre_eV": -4.15, "lower_mark_eV": -7.8, "upper_mark_eV": -0.6}, "Si 3p": {"electrons_per_atom": 3.4, "centre_eV": -4.4, "lower_mark_eV": -7.7, "upper_mark_eV": -0.6}}, "states_at_the_fermi_level_per_eV_per_atom": 0.28, "mean_states_per_eV_per_atom_in_ranges_from_the_fermi_level": {"−1.5 to 0 eV": 0.35, "−0.3 to 0 eV": 0.29, "0 to 0.3 eV": 0.27, "0 to 1.5 eV": 0.23}, "shares_at_the_fermi_level_percent": {"Al 3p": 31, "Cu 3d": 26, "Si 3p": 11, "the rest": 33}, "states_at_the_fermi_level_per_eV_per_atom_of_its_element": {"Cu 3d": 0.096, "Al 3p": 0.46, "Si 3p": 0.48}}, "ground_state": {"method": "r²SCAN", "program": "our DFT code", "energy_above_hull_meV_per_atom": 16, "magnetic_order": "none"}, "notes_on_the_results": {"notes": ["Within 1.5 eV of the Fermi level the density of states, per eV and atom and averaged over about 0.1 eV, is highest (0.46) at −1.15 eV. It stays above half of that from −1.83 to +0.33 eV, which reaches beyond those 1.5 eV. Within 1.5 eV of the Fermi level it is lowest (0.19) at the upper end of that range."]}, "run_times": {"this_property": ["Our DFT code, r²SCAN single point with density of states (16 atoms, 300 k-points, 1,620-point k-mesh for the density of states): 28 s on 16 vCPUs (AMD EPYC)."]}}